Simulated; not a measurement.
{"formula": "ScTaRu2", "space_group": "Fm-3m", "property": "Bader charges", "method": {"name": "r²SCAN, with Bader's analysis of the density", "program": "our DFT code", "known_error": "In our tests on over 100 crystals, our DFT code's and VASP's mean charges of an element differed by 0.01 e in the median, and by about 0.3 e at most, in perchlorates, where our DFT code's match a calculation with all the electrons."}, "notes": ["A Bader charge is not an oxidation state: in a salt it's usually smaller, and in an alloy it also counts how the atoms share the space.", "Our own script averages the atoms' charges, and gives any maximum of the density on a bond between two like atoms of a non-metal or metalloid to those atoms.", "Electrons between the atoms, as in an electride, count as an atom's unless the density has a maximum there.", "The values leave out spin–orbit coupling."], "structure": {"cell": {"a": 6.329}, "sites": [["Sc", "4a", 0, 0, 0], ["Ta", "4b", 0.5, 0.5, 0.5], ["Ru", "8c", 0.25, 0.25, 0.25]], "relaxed_in": "r²SCAN", "starting_structure": "a calculated one from the Materials Project"}, "values": {"mean_charges_e": {"Sc": 1.55, "Ta": 1.14, "Ru": -1.34}, "mean_basin_volumes_Å3": {"Sc": 9.3, "Ta": 14.4, "Ru": 19.9}}, "ground_state": {"method": "r²SCAN", "program": "our DFT code", "energy_above_hull_meV_per_atom": 0, "magnetic_order": "none"}, "notes_on_the_results": {"notes": ["The remaining notes are on the crystal's structure and ground state.", "An estimate puts this formula's other structure higher. It rests on a stored DFT result in ABINIT's r²SCAN, shifted by a fit to the scale of our DFT code's r²SCAN. Only the shift depends on a structure that a learned potential relaxed."]}, "run_times": {"this_property": ["Our DFT code, r²SCAN single point with Bader charges (4 atoms, 15×15×15 k-mesh): 12 s on 4 vCPUs (AMD EPYC)."]}}